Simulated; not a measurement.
{"formula": "Pd", "space_group": "P6_3/mmc", "property": "relaxed structure and formation energy", "method": {"name": "r²SCAN", "program": "dft", "known_error": "On elements in our tests, it missed measured volumes by 1.5% on average. Its competing phases and elements may have used any of our builds. Put on one zero, their energies agreed within 0.13 meV per atom in nine of ten, but about one magnetic run in fifty ended in another state."}, "notes": ["A learned potential took the relaxation's first steps, and DFT finished it. No distortion of lower symmetry was looked for, except any that an order of spins or orbitals brings, so the crystal may be unstable against one.", "The hull is built from a list of measured and predicted phases of these elements, in the same method. Most of those were relaxed by a learned potential and then loosely by DFT, which in a few left the potential's cell as it was.", "In our tests the cohesive energies of 22 transition metals missed by 0.4 eV per atom on average, and a compound carries its elements' errors in proportion.", "The states at the Fermi level are averaged over about 0.1 eV.", "The relaxed crystal is itself among the listed phases, one from the Materials Project."], "caution": "Some of these results are doubtful; see the notes after them.", "values": {"formation_energy_eV_per_atom": 0.033, "energy_above_hull_meV_per_atom": 33, "cohesive_energy_eV_per_atom": 4.07, "band_gap_eV": 0.0, "states_at_fermi_level_per_eV_per_atom": 1.37, "unenhanced_sommerfeld_coefficient_mJ_per_K2_per_mol_of_atoms": 3.22, "density_g_per_cm3": 11.75, "volume_Å3_per_atom": 15.03, "magnetic_order": "ferromagnetic", "kind_of_order_is_decided_in_this_method": true, "net_moment_μB_per_formula_unit": 0.42, "dimensions_of_bonding": 3, "is_polar": false, "nearest_neighbours_Å": {"Pd–Pd": 2.75}, "neighbours": {"Pd": "12 Pd (6 at 2.75 and 6 at 2.79 Å) [anticuboctahedron]"}}, "measured": ["Measured on Pd (Fm-3m): Sommerfeld coefficient 9.42 mJ/(K²·mol of atoms) (low-temperature calorimetry).", "Measured on Pd (Fm-3m): Sommerfeld coefficient 9.4 mJ/(K²·mol of atoms).", "Measured on Pd (Fm-3m): band gap 0 eV (a metal, no gap).", "Measured on Pd (phase not stated): band gap 0 eV (a metal, no gap).", "Measured on Pd (fcc, Fm-3m): cohesive energy 378.2 kJ/mol (heat of sublimation).", "Measured on Pd (Fm-3m): cohesive energy 93 kcal/mol, or 4.03 eV per atom (298 K).", "Measured on Pd (Fm-3m): cohesive energy 381 kJ/mol, or 3.95 eV per atom (sublimation enthalpy).", "Measured on Pd (cubic, Fm-3m): density 12 g/cm³ (293 K).", "Measured on Pd (Fm-3m): density 12.02 g/cm³ (at STP).", "Measured on Pd (fcc, Fm-3m): density 11.97 g/cm³ (293 K).", "Measured on Pd (Fm-3m): volume 14.71 Å³/atom (diffraction).", "Measured on Pd (Fm-3m): volume 14.75 Å³/atom (diffraction)."], "structure": {"cell": {"a": 2.749, "c": 4.594}, "sites": [["Pd", "2c", "1/3", "2/3", 0.25]], "relaxed_in": "r²SCAN", "before_relaxation": {"source": "a calculated one from the Alexandria database", "space_group": "P6_3/mmc", "cell": {"a": 2.774, "c": 4.643}, "sites": [["Pd", "2c", "1/3", "2/3", 0.25]]}}, "notes_on_the_results": {"notes": ["The formation energy is relative to fcc Pd (ferromagnetic in r²SCAN, unlike the real metal; the moments lower that metal by about 10 meV per Pd atom).", "Another structure of this formula, a measured one (COD 9008478) in space group Fm-3m, lies 33 meV per atom below the crystal. That structure has a formation energy of 0.000 eV per atom and 15.0 Å³ per atom, and is listed with 1 atom in its primitive cell. On its own mesh of k-points, that structure's gap is zero in r²SCAN.", "DFT often gives a metal weak moments that the real one lacks, so this one's may not be real."]}, "run_times": {"relaxation_and_ground_state": ["The learned potential PET-MAD, first guess at the structure, which DFT may not use (2 atoms): 10 s on 4 vCPUs (Intel Xeon).", "r²SCAN single point, 9 runs: from 4 s (2 atoms, 320 k-points, spin-polarised) to 14 s (4 atoms, 1,152 k-points, spin-polarised, light settings) on 4 vCPUs (AMD EPYC), summing to 77 s.", "r²SCAN single point, 2 runs (spin-polarised, light settings): 7 s (4 atoms, 1,500 k-points) and 8 s (8 atoms, 576 k-points) on 16 vCPUs (AMD EPYC).", "r²SCAN relaxation, 3 runs (2 atoms): from 12 s (3,564 k-points, 6 steps) to 20 s (8,640 k-points, 7 steps) on 4 vCPUs (AMD EPYC), summing to 50 s.", "r²SCAN relaxation (2 atoms, 8,640 k-points, spin-polarised, 5 steps): 10 s on 16 vCPUs (AMD EPYC).", "r²SCAN single point (2 atoms, 2,025 k-points, spin-polarised, light settings): 23 s on 4 vCPUs (AMD EPYC).", "r²SCAN single point with band energies (2 atoms, 8,640 k-points, bands at 488 k-points, spin-polarised): 21 s on 4 vCPUs (AMD EPYC).", "Together these used 19 vCPU-minutes."]}}